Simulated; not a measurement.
{"formula": "Ti4Ni2Ga5", "space_group": "P2/m", "property": "orbital make-up of the electronic states", "method": {"name": "r²SCAN, with Löwdin's projections of the states", "program": "our DFT code", "known_error": "In our tests on 61 crystals, our DFT code and VASP agreed within 0.05 eV on a centre and 1 point on a share nine times in ten, but another choice of orbitals often changes a share by 10 to 60% of itself, and typically moves a centre by 0.1 eV, or by 0.3 for an early metal's d and 0.7 for a metal's p."}, "notes": ["Our DFT code projects the states on free atoms' orbitals, made orthogonal by Löwdin's method, and our own script averages over energy, so counts and shares are approximate.", "A shell's centre is the mean energy of the middle 80% of its filled states, over all its element's atoms, and its marks are the means around their 10% and 90% points. Its count includes its share of the bonds, so a formally empty shell has one too.", "Energies are from the Fermi level, and states are counted down to −12 eV, or −17 for Ti 3d, Ga 4s and Ga 4p. A shell may have gaps between its marks, so its centre is a mean and needn't be a level. Weight in a distant band can pull a mark far out, and the centre too.", "Densities of states are of both spins, and are converged to about 5%, except beside narrow peaks and in dips. Those at the Fermi level are averaged over about 0.1 eV, so beside a steep edge they take in its tail.", "The rest of the states lies in shells that aren't named, such as most elements' outer s, or in no orbital, as between the atoms. Most metals' empty p shells aren't projected on, so their neighbours' counts and shares take in part of that weight."], "caution": "The crystal's structure or ground state is in some doubt; see the notes after the results.", "structure": {"cell": {"a": 6.639, "b": 2.887, "c": 8.522, "beta": 94.5}, "sites": [["Ti", "2m", 0.2542, 0, 0.5557], ["Ti", "2m", 0.3297, 0, 0.1262], ["Ni", "2n", 0.4324, 0.5, 0.3617], ["Ga", "1b", 0, 0.5, 0], ["Ga", "2n", 0.0547, 0.5, 0.3116], ["Ga", "2n", 0.32, 0.5, 0.8425]], "relaxed_in": "r²SCAN", "starting_structure": "a calculated one from the Alexandria database"}, "values": {"filled_shells": {"Ti 3d": {"electrons_per_atom": 2.9, "centre_eV": -1.86, "lower_mark_eV": -4.8, "upper_mark_eV": -0.3}, "Ni 3d": {"electrons_per_atom": 8.8, "centre_eV": -2.49, "lower_mark_eV": -3.6, "upper_mark_eV": -1.2}, "Ga 4s": {"electrons_per_atom": 1.1, "centre_eV": -6.77, "lower_mark_eV": -9.8, "upper_mark_eV": -2.7}, "Ga 4p": {"electrons_per_atom": 2.3, "centre_eV": -3.39, "lower_mark_eV": -7.9, "upper_mark_eV": -0.8}}, "states_at_the_fermi_level_per_eV_per_atom": 0.43, "mean_states_per_eV_per_atom_in_ranges_from_the_fermi_level": {"−1.5 to 0 eV": 0.7, "−0.3 to 0 eV": 0.53, "0 to 0.3 eV": 0.5, "0 to 1.5 eV": 0.69}, "shares_at_the_fermi_level_percent": {"Ti 3d": 58, "Ni 3d": 17, "Ga 4p": 17, "Ga 4s": 2, "the rest": 6}, "states_at_the_fermi_level_per_eV_per_atom_of_its_element": {"Ti 3d": 0.67, "Ni 3d": 0.41, "Ga 4s": 0.022, "Ga 4p": 0.16}}, "ground_state": {"method": "r²SCAN", "program": "our DFT code", "energy_above_hull_meV_per_atom": 60, "magnetic_order": "antiferromagnetic"}, "notes_on_the_results": {"notes": ["Within 1.5 eV of the Fermi level the density of states, per eV and atom and averaged over about 0.1 eV, is highest (1.31) at the upper end of that range. Within 1.5 eV of the Fermi level it is lowest (0.43) at the Fermi level.", "The remaining notes are on the crystal's structure and ground state.", "Only some starts reach its moments, and DFT often gives such a metal moments that the real one lacks, so this one's may not be real."]}, "run_times": {"this_property": ["Our DFT code, r²SCAN single point with density of states (22 atoms, 192 k-points, 966-point k-mesh for the density of states, spin-polarised): 3.6 min on 16 vCPUs (Intel Xeon)."]}}